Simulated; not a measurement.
{"title": "H* + H* → H₂(g), at neighbouring atoms of two dimers in one row (Ge–H and Ge–H) on Si₀.₇₅Ge₀.₂₅(001)-2×1, strained to the lattice of Si (−1.0%)", "sort": "recombinative desorption", "process": "epitaxy on Si₀.₇₅Ge₀.₂₅ from the vapour, or its doping, pretreatment or contamination", "equation": "H* + H* → H₂(g)", "surface": "Si₀.₇₅Ge₀.₂₅(001)-2×1, strained to the lattice of Si (−1.0%): rows of dimers, eight to a cell. It is clean but for the reacting site. The site is neighbouring atoms of two dimers in one row (Ge and Ge), which each bear H. In the equation, * marks a group on the surface.", "series": [{"series": "recombinative desorption, as the crystal changes (reaction: H* + H* → H₂(g); face: (001)-2×1; cover of the other sites: none; strain: that of growth on Si; at neighbouring atoms of two dimers in one row (Ge–H and Ge–H))", "what_changes": "the crystal", "here": "Si₀.₇₅Ge₀.₂₅"}, {"series": "recombinative desorption, as the site's atoms change (reaction: H* + H* → H₂(g); crystal: Si₀.₇₅Ge₀.₂₅; face: (001)-2×1; cover of the other sites: none; site: neighbouring atoms of two dimers in one row; strain: that of growth on Si)", "what_changes": "the site's atoms", "here": "at neighbouring atoms of two dimers in one row (Ge–H and Ge–H)"}, {"series": "recombinative desorption, as the site changes (reaction: H* + H* → H₂(g); crystal: Si₀.₇₅Ge₀.₂₅; face: (001)-2×1; cover of the other sites: none; site's atoms: Ge and Ge; strain: that of growth on Si)", "what_changes": "the site", "here": "at neighbouring atoms of two dimers in one row (Ge–H and Ge–H)"}, {"series": "recombinative desorption, as the reaction changes (crystal: Si₀.₇₅Ge₀.₂₅; face: (001)-2×1; cover of the other sites: none; site: neighbouring atoms of two dimers in one row; site's atoms: Ge and Ge; strain: that of growth on Si)", "what_changes": "the reaction", "here": "H* + H* → H₂(g), at neighbouring atoms of two dimers in one row (Ge–H and Ge–H)"}, {"series": "recombinative desorption, as the cover of the other sites changes (reaction: H* + H* → H₂(g); crystal: Si₀.₇₅Ge₀.₂₅; face: (001)-2×1; strain: that of growth on Si; at neighbouring atoms of two dimers in one row (Ge–H and Ge–H))", "what_changes": "the cover of the other sites", "here": "none"}], "method": {"slab": "The slab has 7 atomic layers, and was built, before its strain, at the weighted mean of the r²SCAN+rVV10 lattice constants of Si and Ge. Its atoms are in one fixed random arrangement, apart from the site's, and other arrangements would give other values. Its lowest two layers are held, as is the underside's ending of H. The top's reconstruction and cover were chosen, and weren't tested against others. For this record DFT relaxed all but the 64 held atoms of the slab's 146 (Ge₃₀Si₈₂H₃₄), in a periodic cell of 15.37 by 15.37 Å at 90° (2.36 nm²) that is 25 Å high.", "dft": "Plane-wave PAW DFT in our DFT code, with a cutoff of 510 eV (around which the plane waves fade out), the single k-point (0.25, 0.25), Gaussian smearing of 0.02 eV and a dipole correction. Each gas is one molecule in a box, at the same cutoff. Structures were converged on r²SCAN+rVV10's own forces, to 0.03 eV/Å unless a doubt says otherwise, by our optimiser, in which a learned potential only chooses the next point. Each energy is then a single point with a search for lower electronic states, magnetic ones included. The values in HSE06-D3(BJ), rev-vdW-DF2 and RPBE are such single points on r²SCAN+rVV10's structures, and not those methods' own minima or saddles. RPBE has no dispersion term, so can put a state that dispersion binds, as it does a large adsorbed molecule, far too high.", "search": "Paths were searched with the potential PET-MAD (PET-MAD-S 1.6, learned from r²SCAN without spin), with D3(BJ) added. From 1 choice of reacting atoms it relaxed 95 poses with the bonds half made, tried to climb from 1 of them to saddles, and drove the bonds from 10 other starts, and found 11 paths, repeats included. One of the lowest paths was then tried in DFT. Each saddle has a negative curvature in DFT, and was followed down on both sides. A lower path, or another reaction altogether, may exist.", "zero_point_terms": "They are harmonic, from the vibrations of 9 atoms at and around the reacting bonds, with all the others held. Each is for r²SCAN+rVV10's own states, and needn't suit a method whose value is between others."}, "known_errors": ["This sort of step missed our check against measurements. Against 6 measured barriers to the desorption of H₂ from Si, Ge and diamond, and of HCl and HBr from Ge, with zero-point terms added and the lowest of our mechanisms for each, r²SCAN+rVV10 was off by 0.33 eV on average (15% of their mean size), and too high in 4. On the same structures the error was 0.34 eV (15%) in HSE06-D3(BJ), 0.43 eV (19%) in rev-vdW-DF2, 0.49 eV (21%) in RPBE. Of 8 differences over 0.3 eV between those cases, r²SCAN+rVV10 had the right sign in 8, and was off by 0.63 eV (39%) on average. Most of the references rest on desorption peaks with an assumed prefactor, and are uncertain by about 15%. The largest misses, on diamond, are each for one mechanism. ", "In 94 random steps of this kind, a second search with two to four times the tries found a path more than 0.1 eV lower, or one with no barrier, in 6, where barriers averaged 1.0 eV. Six slower ones hadn't ended, and neither search can find a mechanism that wasn't among its routes.", "On our structures, mostly of non-metals, VASP's single points repeated 133 of r²SCAN+rVV10's barriers to 0.008 eV on average (1% of their mean size), and 159 reaction energies to 0.012 eV (1%). A finer k-mesh moved such values by under 0.01 eV on average (under 1%), and by 0.17 eV at most.", "Energies are electronic ones, extrapolated to no smearing, with no zero-point, thermal or entropy terms and no spin–orbit coupling. They hold for this slab and coverage, and the slab's size wasn't varied for this case."], "reacting_bonds": {"site_and_mechanism": "the two groups join and leave", "bonds_to_form": ["H145–H146"], "bonds_to_break": ["Ge11–H145", "Ge15–H146"]}, "outcome": "One saddle was found on the path.", "values": [{"quantity": "barrier", "definition": "The energy of the saddle less that of the surface before the step.", "eV": {"r²SCAN+rVV10": 1.44, "HSE06-D3(BJ)": 1.5, "rev-vdW-DF2": 1.21, "RPBE": 1.24}, "agreement": "The slab's 3 methods with dispersion span 0.29 eV, or 20% of r²SCAN+rVV10's value.", "zero_point_term_to_add_eV": {"r²SCAN+rVV10": -0.11}}, {"quantity": "reverse barrier", "definition": "The energy of the saddle less that of the path's end.", "eV": {"r²SCAN+rVV10": 0.49, "HSE06-D3(BJ)": 0.65, "rev-vdW-DF2": 0.6, "RPBE": 0.71}, "agreement": "The slab's 3 methods with dispersion span 0.16 eV, or 33% of r²SCAN+rVV10's value.", "zero_point_term_to_add_eV": {"r²SCAN+rVV10": -0.03}}, {"quantity": "reaction energy", "definition": "The energy of the products apart less that of the surface before the step. It's negative where the step releases energy. The surface after is the lowest of 3 relaxed forms.", "eV": {"r²SCAN+rVV10": 1.02, "HSE06-D3(BJ)": 0.96, "rev-vdW-DF2": 0.68, "RPBE": 0.5}, "agreement": "The slab's 3 methods with dispersion agree on the sign, and span 0.34 eV, or 33% of r²SCAN+rVV10's value. RPBE, without dispersion, has the same sign as r²SCAN+rVV10.", "zero_point_term_to_add_eV": {"r²SCAN+rVV10": -0.14}}, {"quantity": "reaction energy before anything leaves", "definition": "The energy of the path's end less that of the surface before the step.", "eV": {"r²SCAN+rVV10": 0.94, "HSE06-D3(BJ)": 0.85, "rev-vdW-DF2": 0.61, "RPBE": 0.53}, "agreement": "The slab's 3 methods with dispersion agree on the sign, and span 0.33 eV, or 35% of r²SCAN+rVV10's value. RPBE, without dispersion, has the same sign as r²SCAN+rVV10.", "zero_point_term_to_add_eV": {"r²SCAN+rVV10": -0.08}}, {"quantity": "desorption energy of what leaves", "definition": "The energy of the products apart less that of the path's end. It includes the surface's relaxation afterwards, and no barrier to it was searched for.", "eV": {"r²SCAN+rVV10": 0.07, "HSE06-D3(BJ)": 0.11, "rev-vdW-DF2": 0.06, "RPBE": -0.04}, "agreement": "The slab's 3 methods with dispersion agree on the sign, and span 0.05 eV. RPBE, without dispersion, has the opposite sign to r²SCAN+rVV10.", "zero_point_term_to_add_eV": {"r²SCAN+rVV10": -0.06}}], "rate_constants": {"about": "log₁₀ of rates in s⁻¹ over one saddle at one site, by harmonic transition-state theory. Each takes its method's energies, and r²SCAN+rVV10's quantum vibrations of the atoms that the zero-point terms cover, with those under 50 cm⁻¹ raised to that. The spread is that of the methods with dispersion. It isn't the whole error, since tunnelling, other paths, anharmonic motion and the other atoms' entropy are left out. None is given where a barrier is too low for the theory, or from a molecule that the method binds by under 3kT. They haven't been checked against measurements, and aren't rates of growth or etching.", "tables": [{"of": "From the surface before the step over the saddle.", "rates": [{"celsius": 400, "log10_per_second": {"r²SCAN+rVV10": 3.1, "HSE06-D3(BJ)": 2.6, "rev-vdW-DF2": 4.8, "RPBE": 4.6}, "spread_in_decades": 2.2}, {"celsius": 600, "log10_per_second": {"r²SCAN+rVV10": 5.5, "HSE06-D3(BJ)": 5.1, "rev-vdW-DF2": 6.8, "RPBE": 6.6}, "spread_in_decades": 1.7}, {"celsius": 800, "log10_per_second": {"r²SCAN+rVV10": 6.9, "HSE06-D3(BJ)": 6.6, "rev-vdW-DF2": 8.0, "RPBE": 7.9}, "spread_in_decades": 1.4}, {"celsius": 1000, "log10_per_second": {"r²SCAN+rVV10": 8.0, "HSE06-D3(BJ)": 7.7, "rev-vdW-DF2": 8.9, "RPBE": 8.7}, "spread_in_decades": 1.2}]}]}, "notes": ["HSE06-D3(BJ)'s values are less sure, since the program warned of the surface before the step, the saddle, the path's end and the surface after the step (dispersion reference change)."], "states": {"about": "All of these are r²SCAN+rVV10's, unless a key names another method. An atom's number is its place in the cell, and a bonded neighbour is any atom within about 1.3 times the sum of the covalent radii, which at a saddle can be a mere contact. Energies count from the surface before the step, with any arriving gas far away. An imaginary wavenumber is from DFT's curvature along a direction that the optimiser's model gave, so its size is a lower limit. Stiff vibrations are the harmonic ones above 1300 cm⁻¹, of the atoms around the reacting bonds alone. Bader's charges are left out where their basins were doubtful, and on a slab with covalent bonds between like atoms, where their signs can mislead. Löwdin's are on another scale, and are too positive by the electrons that their orbitals miss, as their mean shows. A slab's gap and edges are those of the whole thin slab at its k-points, surface states and underside included, so they aren't the material's own. Those points omit Γ, so they can overstate even the slab's gap, and serve only to compare states. Where a molecule has no bound empty level, its LUMO is a state of its box. The dipole is the whole cell's, and is positive where its positive end is on top.", "in_order": [{"state": "the surface before the step", "is": "a minimum", "energy_eV": 0.0, "lengths_Å": {"H145–H146": 3.85, "Ge11–H145": 1.54, "Ge15–H146": 1.53}, "stiff_vibrations_per_cm": [2044, 2083], "bonded_neighbours_Å": {"Ge11": "H145 1.54, Si27 2.37, Ge23 2.43, Ge12 2.56", "Ge15": "H146 1.53, Si27 2.38, Si31 2.38, Si16 2.42", "H145": "Ge11 1.54", "H146": "Ge15 1.53"}, "loewdin_charges_e": {"Ge11": 0.06, "Ge15": 0.05, "H145": -0.02, "H146": 0.0, "mean of all atoms": 0.04}, "gap_eV": {"r²SCAN+rVV10": 0.72, "HSE06-D3(BJ)": 1.08}, "band_edges_from_the_vacuum_eV": {"r²SCAN+rVV10": {"highest_filled": -5.3, "lowest_empty": -4.57}, "HSE06-D3(BJ)": {"highest_filled": -5.43, "lowest_empty": -4.35}}, "dipole_e_Å": -0.2}, {"state": "the path's start", "is": "a minimum", "energy_eV": 0.0, "lengths_Å": {"H145–H146": 3.85, "Ge11–H145": 1.54, "Ge15–H146": 1.53}}, {"state": "the saddle", "is": "a saddle", "energy_eV": 1.44, "lengths_Å": {"H145–H146": 1.04, "Ge11–H145": 1.81, "Ge15–H146": 1.83}, "angles_deg": {"Ge11–H145–H146": 129, "Ge15–H146–H145": 136}, "imaginary_wavenumber_per_cm": 899, "bonded_neighbours_Å": {"Ge11": "H145 1.81, Si27 2.37, Ge23 2.48, Ge12 2.57", "Ge15": "H146 1.83, Si27 2.38, Si16 2.42, Si31 2.44", "H145": "Ge11 1.81", "H146": "Ge15 1.83"}, "loewdin_charges_e": {"Ge11": 0.09, "Ge15": -0.07, "H145": -0.01, "H146": 0.05, "mean of all atoms": 0.04}, "gap_eV": {"r²SCAN+rVV10": 0.74, "HSE06-D3(BJ)": 1.11}, "dipole_e_Å": -0.19}, {"state": "the path's end", "is": "a minimum", "energy_eV": 0.94, "lengths_Å": {"H145–H146": 0.75, "Ge11–H145": 2.83, "Ge15–H146": 3.75}, "stiff_vibrations_per_cm": [4338], "bonded_neighbours_Å": {"Ge11": "Si27 2.37, Ge23 2.41, Ge12 2.51", "Ge15": "Si16 2.44, Si27 2.45, Si31 2.46", "H145": "H146 0.75", "H146": "H145 0.75"}, "loewdin_charges_e": {"Ge11": 0.2, "Ge15": -0.18, "H145": 0.05, "H146": 0.05, "mean of all atoms": 0.04}, "gap_eV": {"r²SCAN+rVV10": 0.73, "HSE06-D3(BJ)": 1.11}, "dipole_e_Å": -0.18}, {"state": "the surface after the step", "is": "a minimum", "bonded_neighbours_Å": {"Ge11": "Si27 2.36, Ge23 2.41, Ge12 2.50", "Ge15": "Si16 2.44, Si27 2.45, Si31 2.46"}, "loewdin_charges_e": {"Ge11": 0.2, "Ge15": -0.17, "mean of all atoms": 0.04}, "gap_eV": {"r²SCAN+rVV10": 0.73, "HSE06-D3(BJ)": 1.1}, "band_edges_from_the_vacuum_eV": {"r²SCAN+rVV10": {"highest_filled": -5.32, "lowest_empty": -4.59}, "HSE06-D3(BJ)": {"highest_filled": -5.46, "lowest_empty": -4.36}}, "dipole_e_Å": -0.22}, {"state": "the leaving gas", "is": "a molecule of H₂", "lengths_Å": {"H145–H146": 0.74}, "stiff_vibrations_per_cm": [4424], "bonded_neighbours_Å": {"H145": "H146 0.74", "H146": "H145 0.74"}, "loewdin_charges_e": {"H145": 0.04, "H146": 0.04, "mean of all atoms": 0.04}, "homo_lumo_gap_eV": {"r²SCAN+rVV10": 10.91, "HSE06-D3(BJ)": 11.48}}]}, "structures": {"about": "Positions in Å of the reacting groups and the atoms that hold them, with the vacuum along +z. The slab is periodic in its plane, so two bonded atoms may be printed a cell apart. The minima and saddles are r²SCAN+rVV10's.", "the path's start": "Ge11 8.47 7.71 15.27; Ge12 11.01 7.68 15.58; Ge15 8.38 11.54 15.13; Si16 10.76 11.50 14.68; Ge23 7.82 5.72 14.03; Si27 7.80 9.57 13.94; Si31 7.77 13.46 13.86; H145 7.76 7.76 16.64; H146 8.05 11.60 16.62", "the saddle": "Ge11 8.55 7.88 15.14; Ge12 11.07 7.74 15.59; Ge15 8.33 11.39 15.24; Si16 10.68 11.47 14.66; Ge23 7.78 5.75 14.13; Si27 7.85 9.63 13.71; Si31 7.75 13.39 13.98; H145 8.07 9.02 16.47; H146 8.06 10.06 16.47", "the path's end": "Ge11 8.68 7.73 14.80; Ge12 11.06 7.69 15.58; Ge15 8.29 11.55 15.56; Si16 10.57 11.50 14.70; Ge23 7.77 5.64 14.01; Si27 7.82 9.77 13.95; Si31 7.80 13.34 13.93; H145 7.38 7.58 17.31; H146 7.42 8.32 17.26"}, "run_times": ["relaxations with the learned potential PET-MAD and D3(BJ) (146 atoms): 84 s on 8 vCPUs (AMD EPYC).", "r²SCAN+rVV10 relaxation in our DFT code, with the learned potential PET-MAD choosing the steps, 8 runs (144 to 148 atoms): 66 to 454 s each on 16 vCPUs (AMD EPYC, Intel Xeon).", "r²SCAN+rVV10 single point in our DFT code, with a search for lower electronic states, 11 runs (144 to 146 atoms): 161 to 442 s each on 16 vCPUs (AMD EPYC).", "search for the step's paths with the learned potential PET-MAD and D3(BJ) (146 atoms): 997 s on 16 vCPUs (AMD EPYC).", "r²SCAN+rVV10 search for saddles and their ends in our DFT code, with the learned potential PET-MAD choosing the steps (146 atoms): 1,719 s on 16 vCPUs (AMD EPYC).", "r²SCAN+rVV10 relaxation of a molecule in our DFT code, with the learned potential PET-MAD choosing the steps (2 atoms): 16 s on 8 vCPUs (Intel Xeon).", "r²SCAN+rVV10 single point of a molecule in our DFT code, with a search for lower electronic states (2 atoms): 39 s on 8 vCPUs (Intel Xeon).", "rev-vdW-DF2 single point of a molecule in our DFT code, with a search for lower electronic states (2 atoms): 20 s on 8 vCPUs (AMD EPYC).", "RPBE single point of a molecule in our DFT code, with a search for lower electronic states (2 atoms): 10 s on 8 vCPUs (AMD EPYC).", "HSE06-D3(BJ) single point of a molecule in our DFT code, with a search for lower electronic states (2 atoms): 20 s on 8 vCPUs (Intel Xeon).", "rev-vdW-DF2 single point in our DFT code, with a search for lower electronic states (146 atoms): 121 s on 16 vCPUs (AMD EPYC).", "RPBE single point in our DFT code, with a search for lower electronic states (146 atoms): 108 s on 16 vCPUs (AMD EPYC).", "HSE06-D3(BJ) single point in our DFT code, with a search for lower electronic states (146 atoms): 25 s on one H200.", "rev-vdW-DF2 single points on 3 structures in our DFT code, with a search for lower electronic states (146 atoms): 342 s on 16 vCPUs (AMD EPYC).", "RPBE single points on 3 structures in our DFT code, with a search for lower electronic states (146 atoms): 318 s on 16 vCPUs (AMD EPYC).", "HSE06-D3(BJ) single points on 3 structures in our DFT code, with a search for lower electronic states (146 atoms): 84 s on one H200.", "r²SCAN+rVV10 force constants by finite differences in our DFT code, 4 runs (144 to 146 atoms): 872 to 1,096 s each on 16 vCPUs (AMD EPYC).", "r²SCAN+rVV10 force constants by finite differences in our DFT code (2 atoms): 36 s on 8 vCPUs (AMD EPYC)."]}